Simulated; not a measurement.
{"formula": "K2Li2HfS4", "space_group": "C2/m", "property": "effective masses", "method": {"name": "r²SCAN without spin–orbit coupling or phonons, as the bare bands' conductivity masses, averaged over each edge's carriers at 300 K", "program": "The DFT code and BoltzTraP2 26.3.1", "known_error": "In our tests against HSE06 with spin–orbit coupling, r²SCAN's mean masses were 8% off for the electrons of 12 semiconductors and 13% off for the holes of nine, which were mostly too light."}, "notes": ["A carrier's mass is the harmonic mean over directions.", "The distance to the next band is the least at one k-point, among the states within 0.1 eV of the edge.", "Values are capped at 50 mₑ. A heavier mass is only rough, and the interpolation's noise can make it far too light.", "Coordinates of k are in the reciprocal axes of the conventional cell.", "The remaining notes are on the crystal's structure and ground state.", "The gap in r²SCAN is typically 20 to 30% too narrow, by our tests."], "structure": {"cell": {"a": 14.331, "b": 3.862, "c": 7.394, "beta": 110.15}, "sites": [["K", "4i", 0.1378, 0, 0.5599], ["Li", "4i", 0.319, 0, 0.0161], ["Hf", "2a", 0, 0, 0], ["S", "4i", 0.189, 0, 0.1679], ["S", "4i", 0.4855, 0, 0.2253]], "relaxed_in": "r²SCAN", "starting_structure": "a calculated one from the Alexandria database"}, "values": {"electron_mass_mₑ": 0.58, "electron_masses_by_direction_mₑ": {"along b": 0.26, "along c": 0.8, "normal to the bc plane": "over 50"}, "electron_density_of_states_mass_mₑ": 1.9, "effective_density_of_conduction_states_at_300_K_per_cm3": 6.8e+19, "conduction_bottom_at": "zone-boundary point k = (1, 0, 0)", "distance_to_the_next_conduction_band_eV": 1.53, "hole_mass_mₑ": 0.93, "hole_masses_by_direction_mₑ": {"along b": 0.39, "at 2° from a": 1.6, "at 2° from the normal to the ab plane": "over 50"}, "hole_density_of_states_mass_mₑ": 2.2, "effective_density_of_valence_states_at_300_K_per_cm3": 8.3e+19, "valence_top_at": "Γ", "distance_to_the_next_valence_band_eV": 0.08}, "ground_state": {"method": "r²SCAN", "program": "dft", "energy_above_hull_meV_per_atom": 0, "magnetic_order": "none"}, "notes_on_the_results": {"notes": ["The conduction band comes within 0.02 eV of its bottom at Γ too.", "Electrons, whose edge lies at the zone-boundary point k = (1, 0, 0): 0.26 mₑ along b, 0.80 along c and 4500 normal to the bc plane, with a harmonic mean of 0.58. Their band comes within 0.02 eV of that edge at Γ, where the gap counts as direct. Their density-of-states mass, with all bands and valleys, is 1.94 mₑ. At the edge's own wavevector, the next band lies 1.78 eV higher. Among the states within 0.1 eV of the edge, that vertical distance falls to about 1.53 eV.", "Holes, whose edge lies at Γ: 0.39 mₑ along b, 1.58 at 2° from a and 53 at 2° from the normal to the ab plane, with a harmonic mean of 0.93. Their density-of-states mass, with all bands and valleys, is 2.23 mₑ. At the edge's own wavevector, the next band lies 0.16 eV lower. Among the states within 0.1 eV of the edge, that vertical distance falls to about 0.08 eV."]}, "run_times": {"this_property": ["r²SCAN single point with band energies (9 atoms, 60 k-points, bands at 86 k-points): 11 s on 4 vCPUs (Intel Xeon).", "r²SCAN single point with band energies, 4 runs (9 atoms, 60 k-points): from 6 s (bands at 247 k-points) to 10 s (bands at 320 k-points) on 16 vCPUs, summing to 33 s.", "BoltzTraP2, band interpolation and Boltzmann transport (9 atoms, 4 bands, 559 irreducible k-points): 6 s on 4 vCPUs (Intel Xeon).", "Together these used 9.9 vCPU-minutes."]}}